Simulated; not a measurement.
{"formula": "Na2PaIrO6", "space_group": "C2/m", "property": "electric field gradients and quadrupole couplings", "method": {"name": "r²SCAN", "program": "dft", "known_error": "These runs use the DFT code's usual PAW data, as the ground state did."}, "notes": ["The gradients are for atoms at rest. Vzz is the tensor's principal value of largest size. A coupling is the size of eQVzz/h, for the isotope's tabulated quadrupole moment Q (Stone, IAEA, INDC(NDS)-0833, 2021). A site's number counts its element's sites in the structure's order.", "Spin–orbit coupling is left out, which can move the gradients at and beside Pa and Ir. In our tests it moved some heavy elements' by next to nothing, and Bi's in Bi₂Se₃ by over half.", "The gradients are those of the magnetic state, whose order, uneven filling of the orbitals or slight distortion can give a site a gradient or an asymmetry that the structure's symmetry forbids. Where it makes a site's atoms differ, the largest is given. An NQR line leaves out the hyperfine field of that order, which would split it.", "The gradient at Ir depends on how its open d shell is filled, which spin–orbit coupling, left out here, can change. In our tests on four salts of Fe with nearly degenerate d orbitals, the splittings were mostly 1.6 to 3 times too large.", "The remaining notes are on the crystal's structure and ground state.", "Few compounds of Pa have been made, so a missing competing phase is likelier than usual.", "Without a U, r²SCAN can turn an insulating oxide or halide with moments into a metal.", "The magnetic orders were compared without spin–orbit coupling, which is strong on Ir, and can change which is lowest.", "r²SCAN can give a metal moments that are too large, or that the real one lacks, and can choose the wrong order."], "caution": "Some of these results are doubtful; see the notes after them.", "structure": {"cell": {"a": 9.682, "b": 5.754, "c": 5.64, "beta": 124.79}, "sites": [["Na", "4i", 0.2499, 0, 0.7287], ["Pa", "2a", 0, 0, 0], ["Ir", "2d", 0, 0.5, 0.5], ["O", "4i", 0.2671, 0, 0.1713], ["O", "8j", 0.0505, 0.2598, 0.3133]], "relaxed_in": "r²SCAN", "starting_structure": "a calculated one from the Alexandria database"}, "values": {"sites": {"Na": {"Vzz_1e21_V_per_m2": -0.56, "asymmetry": 0.12, "isotope": "23Na", "quadrupole_coupling_size_MHz": 1.41, "highest_NQR_line_MHz": 0.706}, "Pa": {"Vzz_1e21_V_per_m2": null}, "Ir": {"Vzz_1e21_V_per_m2": -13.0, "asymmetry": 0.96, "Vzz_axis": "at 73° to its shortest bond (to O)", "isotope": "191Ir", "quadrupole_coupling_size_MHz": 257, "highest_NQR_line_MHz": 147}, "O1": {"Vzz_1e21_V_per_m2": 6.6, "asymmetry": 0.19, "isotope": "17O", "quadrupole_coupling_size_MHz": 4.08, "highest_NQR_line_MHz": 1.22}, "O2": {"Vzz_1e21_V_per_m2": 7.22, "asymmetry": 0.14, "isotope": "17O", "quadrupole_coupling_size_MHz": 4.47, "highest_NQR_line_MHz": 1.33}}}, "ground_state": {"method": "r²SCAN", "program": "dft", "energy_above_hull_meV_per_atom": 56, "magnetic_order": "antiferromagnetic", "kind_of_order_is_decided_in_this_method": false}, "notes_on_the_results": {"notes": ["In 10²¹ V/m², Vzz comes out as −8.36 (asymmetry 0.45) at Pa. That isn't given as a value, since the f shell may be partly filled, and this calculation can't be relied on for which of its orbitals are filled.", "By Löwdin's projections in the DFT code, Ir's d orbitals hold 6.73 electrons, and dxy + dx²−y² − (dxz + dyz)/2 − dz² is −0.18, with z along the axis of Vzz. These counts move charge from anions to cations, so they compare only between sites with like neighbours, and to about 0.03 electron. A positive imbalance makes Vzz more positive, but uneven p orbitals, which aren't counted, often outweigh it.", "The gradient at Ir is less sure than the known error says.", "At Na, O1 and O2, a coarser mesh of k-points may change the gradient by up to a quarter, or by 0.04 × 10²¹ V/m² where it is small.", "Where the asymmetry is near 1, Vzz's sign and axis say little.", "The remaining notes are on the crystal's structure and ground state.", "The crystal's relaxation began in space group R-3 with 10 atoms in the primitive cell, and didn't keep that symmetry.", "The magnetic order is undecided, since the lowest states are too close to rank with confidence.", "Against the structure on which the magnetic orders were first compared, the lowest one's relaxation strains the crystal by up to 1.5% and shifts atoms by up to 0.34 Å.", "We don't give the band gap with spin–orbit coupling, which is in doubt."]}, "run_times": {"this_property": ["r²SCAN single point with electric field gradients (20 atoms, 792 k-points, spin-polarised): 3.6 min on 16 vCPUs (Intel Xeon).", "r²SCAN single point with electric field gradients on a coarser k-mesh as a check (20 atoms, 360 k-points, spin-polarised): 91 s on 16 vCPUs (Intel Xeon).", "r²SCAN single point (20 atoms, 512 k-points, spin-polarised): 3.5 min on 16 vCPUs (Intel Xeon).", "Together these used 2.3 vCPU-hours."]}}